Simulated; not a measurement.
{"formula": "Ca3SbP", "space_group": "R3c", "property": "electric field gradients and quadrupole couplings", "method": {"name": "r²SCAN+rVV10", "program": "dft", "known_error": "In our tests on 74 crystals, 83 quadrupole couplings of various elements lay typically 10% from the measured ones, and within 25% four times in five, though small ones can be far off."}, "notes": ["The gradients are for atoms at rest. Vzz is the tensor's principal value of largest size. A coupling is the size of eQVzz/h, for the isotope's tabulated quadrupole moment Q (Stone, IAEA, INDC(NDS)-0833, 2021).", "Spin–orbit coupling is left out, which can move the gradients at and beside Sb. In our tests it moved some heavy elements' by next to nothing, and Bi's in Bi₂Se₃ by over half.", "The remaining notes are on the crystal's structure and ground state.", "The gap in r²SCAN+rVV10 is typically 20 to 30% too narrow, by our tests."], "caution": "The crystal's structure or ground state is in some doubt; see the notes after the results.", "values": {"sites": {"Ca": {"Vzz_1e21_V_per_m2": -5.21, "asymmetry": 0.52, "isotope": "43Ca", "quadrupole_coupling_size_MHz": 5.14, "highest_NQR_line_MHz": 1.07}, "Sb": {"Vzz_1e21_V_per_m2": 4.85, "asymmetry": 0.0, "Vzz_axis": "along c", "isotope": "121Sb", "quadrupole_coupling_size_MHz": 63.7, "highest_NQR_line_MHz": 19.1}, "P": {"Vzz_1e21_V_per_m2": -0.25, "asymmetry": 0.0}}}, "structure": {"cell": {"a": 7.636, "c": 18.436}, "sites": [["Ca", "18b", 0.0178, 0.415, 0], ["Sb", "6a", 0, 0, 0.4725], ["P", "6a", 0, 0, 0.2391]], "relaxed_in": "r²SCAN+rVV10", "starting_structure": "a calculated one from the Alexandria database"}, "ground_state": {"method": "r²SCAN+rVV10", "program": "dft", "energy_above_hull_meV_per_atom": 39, "magnetic_order": "none"}, "notes_on_the_results": {"notes": ["By Löwdin's projections, Sb's p orbital along the axis of Vzz holds 1.43 electrons, and the two across it 1.45 each on average. These counts move charge from anions to cations, so they compare only between sites with like neighbours, and to about 0.03 electron. In our tests an imbalance of under 0.2 electron followed the gradient poorly.", "The remaining notes are on the crystal's structure and ground state.", "The crystal lies 39 meV per atom above another structure of this formula, one from Alexandria in space group Pnma."]}, "run_times": {"this_property": ["r²SCAN+rVV10 single point with electric field gradients (10 atoms, 5×5×5 k-mesh): 20 s on 4 vCPUs (Intel Xeon).", "r²SCAN+rVV10 single point (10 atoms, 5×5×5 k-mesh): 40 s on 4 vCPUs (Intel Xeon).", "Together these used 4.0 vCPU-minutes."]}}